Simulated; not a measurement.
{"material": "amorphous SiO₂/largely crystalline HfO₂ with an oxide layer of 50% Ca and 50% Po", "family": "dipole layers between amorphous silica and largely crystalline hafnia", "design": {"dopant": "Ca", "codopant": "Po", "share": 50}, "added_cations_1e14_per_cm2": {"Ca": 3.63, "Po": 3.63}, "method": "Learned potentials made this structure. NEP89 quenched the two films, and PET-MAD relaxed them, and then, with every mass set to 25 u, melted the middle of the stack at 5000 K, held it at 3200 K for 4.5 ps, cooled it to 1400 K in 9 ps and then to 100 K, and relaxed it. r²SCAN at 500 eV (PAW, Γ point, dipole correction) then relaxed it for up to 12 steps, towards 0.12 eV/Å. Atoms tagged 0 stayed where the potentials put them, and those tagged 2 moved as one body. The undoped stacks' and crystalline oxides' values were calculated beforehand in the DFT code, with the same PAW files. A threshold shift is the vacuum step of a blank, which is the same stack with a layer of HfO₂, less this stack's.", "check_against_measurements": "This method missed its check: for six elements, differences between mean shifts were 0.32 V off, where 0.25 was allowed and predicting no change gives 0.44. That supports a large change's direction, and not its size. The other quantities are unchecked. No measured shift was compared for Ca. No measured shift was compared for Po.", "limits": "There is no silicon channel, gate metal or fixed charge, and the layer was put at the interface by hand. The potentials have no explicit long-range electrostatics. PET-MAD's energies favour large dipoles more than r²SCAN's do, so it probably exaggerates differences between layers. The slab's free faces can set its gap. The melt's height is fixed by an assumed volume for each oxide, which the added thickness mostly repeats.", "note": "This is one small glass. Its step scatters from glass to glass by 0.6 to 1.2 V, depending on the layer, so only the mean of many is a prediction. A state's shares are as the DFT code divides it among the atoms, and another division would give other shares.", "zero_of_the_shifts": "The blank only adds HfO₂ to HfO₂, which should shift nothing, yet its vacuum step lies 0.26 ± 0.05 V from that of the stack with no layer, for an unknown cause. So the zero of these shifts is unsure by about that much, and those from the blank were mostly more negative than the measured ones.", "threshold_shift_of_all_cells_V": {"mean": -0.968, "standard_error": 0.074, "cells": 127, "mean_from_the_stack_with_no_layer": -0.707}, "r2SCAN": {"vacuum_step_hafnia_less_silica_eV": -0.54, "slab_gap_eV": 3.193, "highest_filled_state_shares": {"Si": 0.0, "O": 0.96, "Hf": 0.04, "Po": 0.0, "Ca": 0.0}, "lowest_empty_state_shares": {"Si": 0.01, "O": 0.49, "Hf": 0.05, "Po": 0.43, "Ca": 0.02}, "threshold_shift_V": -1.377, "largest_force_left_eV_per_angstrom": 0.089, "dopants": {"Ca": {"effective_coordination_number": 4.61, "oxygen_bond_angstrom": 2.312, "share_of_its_oxygens_on_Si": 0.62, "share_of_its_oxygens_on_Hf": 0.38}, "Po": {"effective_coordination_number": 3.92, "oxygen_bond_angstrom": 2.112, "share_of_its_oxygens_on_Si": 0.41, "share_of_its_oxygens_on_Hf": 0.59}}, "Si_O_Si_bridges": 41, "oxygens_on_one_Si": 14, "O_O_bonds": 0}, "structure_from_the_learned_potentials": {"cell_angstrom": [10.5, 10.5, 29.0], "elements": "Si Si O O Si O Si O O O O O Si O O O Si O O O O Si O O Si O O O O O Si O O O O O O Si O O Si O O O Si O O O O O O Si O Si O O O Si O Si Si O Si Si Si Si Si O Si O Si O O O O Hf O Hf O O Hf O O Hf Hf Hf O Hf Hf O Hf O O O O O O O O Hf Hf O O O Hf Hf O Hf O O O O O Hf O O Hf Hf O O O Hf O O O O O Hf O O O Hf Hf O O O O Hf Hf Hf O O O O O Po O O Ca Po O O Ca O O Ca O O O O Ca O Po Po", "tags": "11101100101010010100111100111001100011101110011100100000011110100000011022212222111112112111122221212221221222112112221111211121112221221121212111111111111111111111", "positions_angstrom": [[9.432, 6.143, 12.799], [10.187, 2.563, 15.551], [9.491, 7.738, 9.946], [8.092, 8.083, 7.715], [0.217, 2.889, 9.012], [6.827, 7.9, 14.169], [3.524, 4.917, 7.741], [3.116, 3.634, 6.796], [1.48, 10.196, 9.717], [4.098, 6.416, 5.249], [5.28, 4.901, 12.923], [0.769, 2.7, 5.82], [0.513, 0.485, 10.737], [2.774, 8.664, 6.219], [2.64, 6.227, 7.382], [7.576, 1.296, 9.691], [5.498, 5.743, 5.881], [0.385, 4.177, 9.921], [1.29, 6.825, 5.293], [4.812, 10.078, 5.813], [3.536, 6.241, 11.502], [4.646, 4.979, 11.387], [10.464, 1.166, 16.442], [3.763, 0.74, 10.705], [6.309, 0.128, 6.007], [5.06, 5.32, 7.388], [3.385, 8.577, 10.355], [2.699, 8.479, 12.913], [3.304, 4.788, 9.292], [6.863, 2.955, 7.45], [2.055, 2.389, 6.776], [5.182, 2.215, 9.157], [9.779, 7.764, 12.597], [10.346, 6.828, 7.634], [1.585, 2.335, 8.334], [8.13, 5.674, 8.728], [1.209, 1.108, 12.005], [9.125, 8.544, 11.329], [5.997, 2.0, 11.62], [6.619, 6.899, 5.825], [7.538, 2.134, 11.087], [10.208, 1.684, 9.99], [8.324, 5.904, 11.558], [3.594, 10.123, 8.248], [2.75, 7.057, 5.988], [7.939, 3.618, 10.536], [5.949, 5.32, 10.439], [5.214, 8.087, 12.216], [6.418, 1.572, 5.248], [9.166, 7.465, 5.393], [8.43, 1.793, 12.387], [3.431, 10.082, 6.642], [10.021, 4.987, 5.883], [7.791, 7.989, 6.108], [2.642, 0.963, 6.278], [6.151, 4.342, 5.274], [6.517, 0.387, 7.592], [3.688, 7.882, 11.797], [9.892, 9.949, 11.306], [3.094, 10.08, 9.768], [4.653, 2.105, 10.685], [9.66, 3.036, 7.803], [7.578, 5.172, 10.288], [9.029, 7.041, 8.554], [10.364, 6.546, 6.023], [6.956, 3.012, 5.817], [6.589, 1.735, 8.478], [8.534, 3.008, 5.421], [9.867, 3.431, 6.228], [0.207, 3.932, 16.239], [6.499, 8.807, 12.889], [7.341, 9.453, 5.555], [5.993, 7.387, 23.746], [8.385, 9.136, 21.739], [3.185, 0.386, 23.694], [1.709, 0.253, 17.256], [5.664, 2.137, 21.935], [9.802, 0.383, 22.224], [5.992, 0.387, 23.746], [3.135, 9.138, 21.737], [5.338, 0.219, 18.169], [9.575, 5.316, 18.401], [5.548, 8.758, 17.869], [8.432, 0.862, 17.221], [8.178, 4.442, 17.17], [7.136, 9.136, 23.324], [2.145, 0.346, 19.318], [3.149, 2.19, 19.6], [4.551, 7.387, 22.22], [6.393, 4.208, 15.852], [5.876, 7.01, 18.651], [1.64, 3.814, 19.958], [9.947, 7.856, 19.929], [5.664, 5.636, 21.934], [3.135, 2.138, 21.737], [0.743, 0.383, 23.75], [3.135, 5.64, 21.737], [3.447, 7.228, 15.337], [8.433, 3.888, 23.698], [3.028, 5.626, 19.622], [1.888, 5.634, 23.324], [5.992, 3.888, 23.748], [0.413, 9.135, 21.936], [1.659, 9.817, 15.254], [7.138, 5.636, 23.325], [1.888, 2.134, 23.324], [4.512, 7.076, 20.099], [7.137, 2.136, 23.325], [0.743, 3.885, 23.752], [3.183, 3.886, 23.692], [4.273, 5.741, 17.953], [7.555, 6.547, 16.758], [8.384, 2.138, 21.74], [4.996, 3.987, 17.396], [0.268, 5.3, 12.654], [3.184, 7.387, 23.695], [9.8, 7.384, 22.225], [4.552, 3.888, 22.22], [10.498, 7.01, 16.264], [1.646, 5.436, 17.922], [0.991, 9.014, 17.985], [0.487, 3.693, 18.337], [0.412, 5.634, 21.938], [4.567, 0.602, 20.004], [3.64, 10.364, 16.823], [7.334, 7.614, 19.726], [0.412, 2.135, 21.939], [0.308, 6.967, 18.268], [3.863, 4.5, 15.592], [10.012, 10.493, 20.099], [0.744, 7.384, 23.749], [1.889, 9.133, 23.323], [9.8, 3.884, 22.225], [1.886, 2.293, 17.842], [8.434, 7.387, 23.699], [8.434, 0.385, 23.697], [8.815, 9.37, 17.525], [8.391, 9.254, 19.577], [4.552, 0.388, 22.221], [1.26, 9.237, 20.014], [5.663, 9.137, 21.934], [6.655, 4.64, 18.367], [8.384, 5.639, 21.739], [3.987, 3.47, 11.269], [7.283, 0.411, 18.889], [7.087, 1.397, 14.287], [8.532, 2.718, 15.683], [4.506, 2.183, 17.975], [0.166, 0.107, 13.724], [8.64, 7.767, 15.561], [7.581, 8.846, 11.661], [0.268, 2.338, 14.119], [1.631, 5.956, 9.972], [4.247, 3.919, 19.983], [8.538, 0.157, 14.858], [1.697, 5.571, 15.52], [8.786, 6.023, 14.293], [9.072, 2.755, 18.153], [1.843, 7.286, 19.712], [6.548, 0.967, 16.441], [0.082, 3.146, 12.069], [6.051, 10.294, 13.373], [3.536, 9.187, 14.856], [5.298, 5.732, 14.787]]}, "structure_after_r2SCAN": {"cell_angstrom": [10.5, 10.5, 29.0], "elements": "Si Si O O Si O Si O O O O O Si O O O Si O O O O Si O O Si O O O O O Si O O O O O O Si O O Si O O O Si O O O O O O Si O Si O O O Si O Si Si O Si Si Si Si Si O Si O Si O O O O Hf O Hf O O Hf O O Hf Hf Hf O Hf Hf O Hf O O O O O O O O Hf Hf O O O Hf Hf O Hf O O O O O Hf O O Hf Hf O O O Hf O O O O O Hf O O O Hf Hf O O O O Hf Hf Hf O O O O O Po O O Ca Po O O Ca O O Ca O O O O Ca O Po Po", "tags": "11101100101010010100111100111001100011101110011100100000011110100000011022212222111112112111122221212221221222112112221111211121112221221121212111111111111111111111", "positions_angstrom": [[9.533, 6.052, 12.724], [10.411, 2.405, 15.455], [9.517, 7.713, 9.942], [8.092, 8.083, 7.715], [0.2, 2.812, 9.001], [6.976, 7.811, 14.186], [3.524, 4.917, 7.741], [3.116, 3.634, 6.796], [1.533, 10.037, 9.729], [4.098, 6.416, 5.249], [5.391, 4.839, 12.928], [0.769, 2.7, 5.82], [0.556, 0.4, 10.674], [2.774, 8.664, 6.219], [2.64, 6.227, 7.382], [7.582, 1.264, 9.67], [5.498, 5.743, 5.881], [0.341, 4.061, 9.956], [1.29, 6.825, 5.293], [4.812, 10.078, 5.813], [3.62, 6.17, 11.521], [4.729, 4.918, 11.421], [10.694, 0.977, 16.28], [3.805, 0.685, 10.705], [6.309, 0.128, 6.007], [5.06, 5.32, 7.388], [3.563, 8.523, 10.318], [2.761, 8.417, 12.831], [3.278, 4.747, 9.284], [6.863, 2.955, 7.45], [2.055, 2.389, 6.776], [5.193, 2.206, 9.171], [9.834, 7.688, 12.586], [10.346, 6.828, 7.634], [1.585, 2.335, 8.334], [8.13, 5.674, 8.728], [1.286, 1.072, 11.89], [9.177, 8.493, 11.335], [6.029, 1.944, 11.624], [6.619, 6.899, 5.825], [7.56, 2.097, 11.063], [10.207, 1.539, 9.894], [8.391, 5.841, 11.517], [3.594, 10.123, 8.248], [2.75, 7.057, 5.988], [7.946, 3.574, 10.496], [5.987, 5.286, 10.431], [5.287, 7.986, 12.287], [6.418, 1.572, 5.248], [9.166, 7.465, 5.393], [8.494, 1.766, 12.33], [3.431, 10.082, 6.642], [10.021, 4.987, 5.883], [7.791, 7.989, 6.108], [2.642, 0.963, 6.278], [6.151, 4.342, 5.274], [6.517, 0.387, 7.592], [3.788, 7.809, 11.758], [9.958, 9.887, 11.332], [3.154, 10.008, 9.774], [4.676, 2.06, 10.698], [9.66, 3.036, 7.803], [7.607, 5.131, 10.261], [9.029, 7.041, 8.554], [10.364, 6.546, 6.023], [6.956, 3.012, 5.817], [6.589, 1.735, 8.478], [8.534, 3.008, 5.421], [9.867, 3.431, 6.228], [0.438, 3.769, 16.132], [6.595, 8.707, 12.92], [7.341, 9.453, 5.555], [6.306, 7.218, 23.555], [8.699, 8.967, 21.548], [3.499, 0.217, 23.503], [1.956, 0.075, 17.1], [5.977, 1.968, 21.744], [10.116, 0.214, 22.034], [6.306, 0.218, 23.556], [3.449, 8.968, 21.546], [5.596, 0.028, 18.016], [9.857, 5.153, 18.254], [5.846, 8.578, 17.634], [8.692, 0.69, 17.1], [8.44, 4.261, 17.065], [7.45, 8.967, 23.133], [2.473, 0.141, 19.134], [3.392, 1.993, 19.428], [4.864, 7.217, 22.029], [6.626, 4.036, 15.799], [6.205, 6.868, 18.457], [1.942, 3.649, 19.816], [10.24, 7.676, 19.751], [5.977, 5.467, 21.743], [3.448, 1.968, 21.546], [1.057, 0.214, 23.559], [3.448, 5.47, 21.547], [3.606, 7.032, 15.184], [8.747, 3.718, 23.508], [3.348, 5.507, 19.429], [2.202, 5.464, 23.134], [6.306, 3.718, 23.557], [0.727, 8.966, 21.746], [1.874, 9.681, 15.127], [7.451, 5.466, 23.134], [2.202, 1.965, 23.134], [4.813, 6.914, 19.902], [7.451, 1.966, 23.134], [1.056, 3.715, 23.562], [3.497, 3.717, 23.502], [4.623, 5.631, 17.723], [7.785, 6.388, 16.723], [8.698, 1.968, 21.549], [5.276, 3.776, 17.417], [0.399, 5.277, 12.451], [3.498, 7.218, 23.505], [10.114, 7.215, 22.034], [4.865, 3.718, 22.03], [10.709, 6.846, 16.118], [1.942, 5.267, 17.763], [1.251, 8.838, 17.813], [0.761, 3.538, 18.231], [0.726, 5.465, 21.747], [4.863, 0.425, 19.842], [3.883, 10.124, 16.671], [7.612, 7.456, 19.592], [0.726, 1.966, 21.749], [0.596, 6.793, 18.113], [4.061, 4.265, 15.528], [10.317, 10.314, 19.887], [1.058, 7.215, 23.558], [2.203, 8.964, 23.133], [10.114, 3.715, 22.035], [2.085, 2.098, 17.705], [8.747, 7.218, 23.508], [8.748, 0.216, 23.506], [9.063, 9.168, 17.326], [8.676, 9.074, 19.436], [4.866, 0.219, 22.031], [1.568, 9.06, 19.847], [5.976, 8.968, 21.743], [6.977, 4.35, 18.318], [8.698, 5.469, 21.549], [4.025, 3.431, 11.285], [7.556, 0.209, 18.745], [7.256, 1.266, 14.249], [8.759, 2.55, 15.581], [4.7, 1.925, 17.77], [0.373, -0.02, 13.638], [8.846, 7.615, 15.504], [7.634, 8.779, 11.661], [0.474, 2.22, 14.013], [1.616, 5.777, 10.21], [4.543, 3.747, 19.614], [8.727, 0.013, 14.713], [1.937, 5.367, 15.396], [8.93, 5.838, 14.213], [9.364, 2.565, 18.023], [2.144, 7.126, 19.527], [6.799, 0.81, 16.344], [0.076, 3.047, 12.03], [6.154, 10.201, 13.389], [3.713, 8.992, 14.747], [5.45, 5.544, 14.834]]}, "run_times": ["melt and quench of 2 cells with the learned potential PET-MAD, 64 runs (164 atoms): 1,978 to 8,835 s each on 4 vCPUs (AMD EPYC, Intel Xeon).", "r²SCAN relaxation, 127 runs (164 atoms): 495 to 2,556 s each on 16 vCPUs (AMD EPYC, Intel Xeon).", "HSE06 single point, 4 runs (164 atoms): 1,406 to 2,789 s each on 16 vCPUs (Intel Xeon)."]}